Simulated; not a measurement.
{"formula": "LaZn3In", "space_group": "Cmme", "property": "Bader charges", "method": {"name": "r²SCAN, with Bader's analysis of the density", "program": "our DFT code", "known_error": "In our tests on over 100 crystals, our DFT code's and VASP's mean charges of an element differed by 0.01 e in the median, and by about 0.3 e at most, in perchlorates, where our DFT code's match a calculation with all the electrons."}, "notes": ["Sites are numbered by element in the order of the structure's list, and are given only where an element's atoms differ by 0.05 e or more.", "A Bader charge is not an oxidation state: in a salt it's usually smaller, and in an alloy it also counts how the atoms share the space.", "Our own script averages the atoms' charges, and gives any maximum of the density on a bond between two like atoms of a non-metal or metalloid to those atoms.", "Electrons between the atoms, as in an electride, count as an atom's unless the density has a maximum there."], "structure": {"cell": {"a": 6.244, "b": 10.834, "c": 6.208}, "sites": [["La", "4g", 0, 0.25, 0.2515], ["Zn", "4a", 0.25, 0, 0], ["Zn", "8m", 0, 0.1366, 0.7746], ["In", "4b", 0.25, 0, 0.5]], "relaxed_in": "r²SCAN", "starting_structure": "a calculated one from the Alexandria database"}, "values": {"mean_charges_e": {"La": 1.48, "Zn": -0.37, "In": -0.36}, "charges_of_unlike_sites_e": {"Zn1": -0.24, "Zn2": -0.44}, "mean_basin_volumes_Å3": {"La": 23.9, "Zn": 18.9, "In": 24.5}}, "ground_state": {"method": "r²SCAN", "program": "our DFT code", "energy_above_hull_meV_per_atom": 1, "magnetic_order": "none"}, "run_times": {"this_property": ["Our DFT code, r²SCAN single point with Bader charges (10 atoms, 448 k-points): 40 s on 4 vCPUs (AMD EPYC)."]}}